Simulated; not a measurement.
{"formula": "Ba3Mn2TaO9", "space_group": "C2/m", "property": "electric field gradients and quadrupole couplings", "method": {"name": "r²SCAN+U (U = 1.7 eV on Mn)", "program": "dft", "known_error": "In our tests on 74 crystals, none a known magnet or with a U, 83 quadrupole couplings lay typically 10% from the measured ones, but small ones can be far off, and in four salts with nearly degenerate d orbitals Fe's Mössbauer splittings were mostly 1.6 to 3 times too large."}, "notes": ["The gradients are for atoms at rest. Vzz is the tensor's principal value of largest size. A coupling is the size of eQVzz/h, for the isotope's tabulated quadrupole moment Q (Stone, IAEA, INDC(NDS)-0833, 2021). A site's number counts its element's sites in the structure's order.", "Spin–orbit coupling is left out, which can move the gradients at and beside Ta. In our tests it moved some heavy elements' by next to nothing, and Bi's in Bi₂Se₃ by over half.", "The gradients are those of the magnetic state, whose order, uneven filling of the orbitals or slight distortion can give a site a gradient or an asymmetry that the structure's symmetry forbids. Where it makes a site's atoms differ, the largest is given. An NQR line leaves out the hyperfine field of that order, which would split it.", "The remaining notes are on the crystal's structure and ground state.", "In our tests on oxides, the gap in r²SCAN with a U missed measured ones by 0.5 eV on average, and was about as often too wide as too narrow.", "r²SCAN+U can choose the wrong magnetic order, or give one to a crystal that really has none."], "caution": "Some of these results are doubtful; see the notes after them.", "values": {"sites": {"Ba1": {"Vzz_1e21_V_per_m2": 2.17, "asymmetry": 0.6, "isotope": "137Ba", "quadrupole_coupling_size_MHz": 12.4, "highest_NQR_line_MHz": 6.54}, "Ba2": {"Vzz_1e21_V_per_m2": 1.23, "asymmetry": 0.91, "isotope": "137Ba", "quadrupole_coupling_size_MHz": 7.03, "highest_NQR_line_MHz": 3.97}, "Mn": {"Vzz_1e21_V_per_m2": -1.93, "asymmetry": 0.02, "Vzz_axis": "towards a neighbouring O", "isotope": "55Mn", "quadrupole_coupling_size_MHz": 15.4, "highest_NQR_line_MHz": 4.61}, "Ta": {"Vzz_1e21_V_per_m2": -18.6, "asymmetry": 0.06, "isotope": "181Ta", "quadrupole_coupling_size_MHz": 1425, "highest_NQR_line_MHz": 305}, "O1": {"Vzz_1e21_V_per_m2": 16.1, "asymmetry": 0.0, "isotope": "17O", "quadrupole_coupling_size_MHz": 9.94, "highest_NQR_line_MHz": 2.98}, "O2": {"Vzz_1e21_V_per_m2": 11.5, "asymmetry": 0.17, "isotope": "17O", "quadrupole_coupling_size_MHz": 7.14, "highest_NQR_line_MHz": 2.13}, "O3": {"Vzz_1e21_V_per_m2": 3.01, "asymmetry": 0.01, "isotope": "17O", "quadrupole_coupling_size_MHz": 1.86, "highest_NQR_line_MHz": 0.558}, "O4": {"Vzz_1e21_V_per_m2": 6.76, "asymmetry": 0.03, "isotope": "17O", "quadrupole_coupling_size_MHz": 4.19, "highest_NQR_line_MHz": 1.26}}}, "structure": {"cell": {"a": 9.983, "b": 5.57, "c": 6.957, "beta": 92.72}, "sites": [["Ba", "2a", 0, 0, 0], ["Ba", "4i", 0.3324, 0, 0.674], ["Mn", "4i", 0.3347, 0, 0.1586], ["Ta", "2c", 0, 0, 0.5], ["O", "2b", 0, 0.5, 0], ["O", "4e", 0.25, 0.25, 0], ["O", "4i", 0.1589, 0, 0.3418], ["O", "8j", 0.0849, 0.2543, 0.6698]], "relaxed_in": "r²SCAN+U (U = 1.7 eV on Mn)", "starting_structure": "a calculated one from the Alexandria database"}, "ground_state": {"method": "r²SCAN+U", "program": "dft", "energy_above_hull_meV_per_atom": 36, "magnetic_order": "antiferromagnetic"}, "notes_on_the_results": {"notes": ["By Löwdin's projections, Mn's d orbitals hold 4.99 electrons, and dxy + dx²−y² − (dxz + dyz)/2 − dz² is −0.26, with z along the axis of Vzz. These counts move charge from anions to cations, so they compare only between sites with like neighbours, and to about 0.03 electron. A positive imbalance makes Vzz more positive, but uneven p orbitals, which aren't counted, often outweigh it.", "Where the asymmetry is near 1, Vzz's sign and axis say little.", "The remaining notes are on the crystal's structure and ground state.", "The crystal's relaxation began in space group P-3m1 with 15 atoms in the primitive cell, and didn't keep that symmetry.", "Against the structure on which the magnetic orders were first compared, the lowest one's relaxation strains the crystal by up to 3.4% and shifts atoms by up to 0.09 Å."]}, "run_times": {"this_property": ["r²SCAN+U single point with electric field gradients (30 atoms, 120 k-points, spin-polarised): 64 s on 16 vCPUs (AMD EPYC).", "r²SCAN+U single point (30 atoms, 120 k-points, spin-polarised): 89 s on 16 vCPUs (AMD EPYC).", "Together these used 41 vCPU-minutes."]}}